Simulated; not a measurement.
{"formula": "SrLaAuSeS2", "space_group": "Cmcm", "property": "electronic permittivity and Born charges", "method": {"name": "HSE06 perturbation theory, with the ions held, on the structure from r²SCAN+rVV10", "program": "dft", "known_error": "In our tests of HSE06 on 19 crystals without moments, the electronic permittivity was typically 2% from the measured one, and at worst 35% too low."}, "notes": ["The indices and the reflectance, at normal incidence, hold well below the gap and above the vibrations, and the polarisability is by Clausius and Mossotti's relation. A single permittivity is a mean over directions, and the single index and the reflectance follow from the mean electronic permittivity. The principal indices are listed lowest first, and the birefringence is their spread.", "Tensors have x along a and y in the plane of a and b, and a Born tensor is that of the atom at its site's listed position, with a row for each direction of the field.", "The structure's stability wasn't tested in HSE06.", "The values leave out spin–orbit coupling.", "The remaining notes are on the crystal's structure and ground state.", "The gap in r²SCAN+rVV10 is typically 20 to 30% too narrow, by our tests."], "caution": "Some of these results are doubtful; see the notes after them.", "values": {"electronic_permittivity": 6.16, "refractive_index": 2.48, "principal_refractive_indices": [2.369, 2.516, 2.554], "birefringence": 0.185, "reflectance_below_the_gap": 0.181, "electronic_polarisability_Å3_per_formula_unit": 23.1, "electronic_permittivity_tensor": [[6.53, 0, 0], [0, 5.61, 0], [0, 0, 6.33]], "born_charges_e": [{"site": "Sr", "mean": 2.83, "tensor": [[2.82, 0, 0], [0, 3.44, 0], [0, 0, 2.25]]}, {"site": "La", "mean": 3.81, "tensor": [[4.37, 0, 0], [0, 2.31, 0.31], [0, 0.6, 4.75]]}, {"site": "Au", "mean": 0.55, "tensor": [[0.74, 0, 0], [0, 0.71, 0], [0, 0, 0.21]]}, {"site": "Se", "mean": -2.46, "tensor": [[-2.57, 0, 0], [0, -2.14, 0], [0, 0, -2.67]]}, {"site": "S", "mean": -2.37, "tensor": [[-2.68, 0, 0], [0, -2.16, 0.29], [0, 0.41, -2.27]]}]}, "structure": {"cell": {"a": 4.129, "b": 13.545, "c": 10.956}, "sites": [["Sr", "4c", 0, 0.2349, 0.25], ["La", "4a", 0, 0, 0], ["Au", "4c", 0, 0.5293, 0.25], ["Se", "4c", 0, 0.9037, 0.25], ["S", "8f", 0, 0.3589, 0.57]], "relaxed_in": "r²SCAN+rVV10", "starting_structure": "a calculated one from the Open Quantum Materials Database"}, "ground_state": {"method": "r²SCAN+rVV10", "program": "dft", "energy_above_hull_meV_per_atom": 104, "magnetic_order": "none"}, "notes_on_the_results": {"notes": ["Those differ slightly, which adds to the error of any difference between the runs, and can by itself fail a check.", "The field's k-mesh was a little too coarse. So HSE06's response is corrected by two thirds of the change that r²SCAN shows from that mesh to a converged one, since HSE06's electronic permittivity changed by about that share in our tests. Uncorrected, the mean electronic permittivity is 6.04."]}, "run_times": {"this_property": ["HSE06 single point (12 atoms, 20 k-points): 16 s on 16 vCPUs (Intel Xeon).", "HSE06 DFPT permittivity and Born charges with their ground state (12 atoms, 20 k-points): 20 min on 16 vCPUs (Intel Xeon).", "r²SCAN DFPT permittivity and Born charges with their ground state (12 atoms, 20 k-points): 4.3 min on 4 vCPUs (Intel Xeon).", "r²SCAN DFPT permittivity and Born charges with their ground state (12 atoms, 81 k-points, further k-points of its own for the field's response): 53 s on 16 vCPUs (Intel Xeon).", "Together these used 5.9 vCPU-hours."]}}